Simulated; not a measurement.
{"material": "amorphous SiO₂/largely crystalline HfO₂ with an oxide layer of Sc", "family": "dipole layers between amorphous silica and largely crystalline hafnia", "design": {"dopant": "Sc", "codopant": null, "share": 50}, "added_cations_1e14_per_cm2": {"Sc": 7.26}, "method": "Learned potentials made this structure. NEP89 quenched the two films, and PET-MAD relaxed them, and then, with every mass set to 25 u, melted the middle of the stack at 5000 K, held it at 3200 K for 4.5 ps, cooled it to 1400 K in 9 ps and then to 100 K, and relaxed it. r²SCAN at 500 eV (PAW, Γ point, dipole correction) then relaxed it for up to 12 steps, towards 0.12 eV/Å. Atoms tagged 0 stayed where the potentials put them, and those tagged 2 moved as one body. The undoped stacks' and crystalline oxides' values were calculated beforehand in the DFT code, with the same PAW files. A threshold shift is the vacuum step of a blank, which is the same stack with a layer of HfO₂, less this stack's.", "check_against_measurements": "This method missed its check: for six elements, differences between mean shifts were 0.32 V off, where 0.25 was allowed and predicting no change gives 0.44. That supports a large change's direction, and not its size. The other quantities are unchecked. Measured with Sc alone, in other stacks: −0.05 V for a whole film of its oxide, with fixed charge taken out (Adachi et al., ECS Transactions 11(4), 157, 2007).", "limits": "There is no silicon channel, gate metal or fixed charge, and the layer was put at the interface by hand. The potentials have no explicit long-range electrostatics. PET-MAD's energies favour large dipoles more than r²SCAN's do, so it probably exaggerates differences between layers. The slab's free faces can set its gap. The melt's height is fixed by an assumed volume for each oxide, which the added thickness mostly repeats.", "note": "This is one small glass. Its step scatters from glass to glass by 0.6 to 1.2 V, depending on the layer, so only the mean of many is a prediction. A state's shares are as the DFT code divides it among the atoms, and another division would give other shares.", "zero_of_the_shifts": "The blank only adds HfO₂ to HfO₂, which should shift nothing, yet its vacuum step lies 0.26 ± 0.05 V from that of the stack with no layer, for an unknown cause. So the zero of these shifts is unsure by about that much, and those from the blank were mostly more negative than the measured ones. This layer's mean shift is negative from the blank and positive from the stack with no layer, so the calculation doesn't show which way it moves a threshold.", "threshold_shift_of_all_cells_V": {"mean": -0.062, "standard_error": 0.065, "cells": 127, "mean_from_the_stack_with_no_layer": 0.209}, "r2SCAN": {"vacuum_step_hafnia_less_silica_eV": -1.141, "slab_gap_eV": 4.016, "highest_filled_state_shares": {"Si": 0.0, "O": 0.96, "Hf": 0.04, "Sc": 0.0}, "lowest_empty_state_shares": {"Si": 0.01, "O": 0.25, "Hf": 0.1, "Sc": 0.64}, "threshold_shift_V": -0.691, "largest_force_left_eV_per_angstrom": 0.094, "dopants": {"Sc": {"effective_coordination_number": 4.59, "oxygen_bond_angstrom": 2.082, "share_of_its_oxygens_on_Si": 0.59, "share_of_its_oxygens_on_Hf": 0.53}}, "Si_O_Si_bridges": 39, "oxygens_on_one_Si": 18, "O_O_bonds": 0}, "structure_from_the_learned_potentials": {"cell_angstrom": [10.5, 10.5, 29.0], "elements": "Si O O O O Si O Si O O O O O O O O Si O O O O Si Si O Si Si Si Si O O O O O O O O O Si O O O Si Si O O O Si O Si Si Si Si O O Si O O O O O O O Si Si O O Si Si O Si O O Hf O O O Hf O O Hf O Hf Hf Hf O O O Hf Hf Hf O O O O O O O O O O O Hf O Hf Hf O O O Hf Hf O Hf O Hf O O O O O Hf Hf O O O O O Hf O O O O Hf Hf O Hf O O O O O O O Hf Hf O Sc O O Sc Sc Sc O Sc O O O Sc Sc O O O O O Sc", "tags": "11111001100110100000000001110111011111111100100110011011011010110000000121211111112121121212121212212222112111111121222221222111221221112222122211111111111111111111", "positions_angstrom": [[3.358, 9.282, 11.669], [6.36, 3.536, 11.195], [7.138, 1.021, 12.402], [3.828, 7.022, 13.908], [5.6, 6.107, 11.772], [8.188, 0.898, 6.952], [1.486, 5.811, 5.304], [4.428, 5.898, 12.861], [0.733, 6.366, 12.559], [5.612, 6.841, 7.3], [10.018, 4.666, 8.563], [3.17, 3.946, 15.313], [5.11, 2.371, 13.298], [2.063, 1.444, 7.924], [8.912, 9.033, 10.28], [3.98, 1.221, 5.975], [5.26, 0.381, 6.546], [0.76, 6.857, 7.619], [5.217, 0.581, 8.146], [10.128, 4.132, 6.056], [8.543, 2.496, 7.279], [6.962, 6.324, 8.099], [1.515, 7.2, 6.213], [6.756, 0.891, 6.14], [4.861, 9.972, 9.254], [1.932, 6.362, 11.426], [0.026, 1.997, 11.248], [6.484, 2.48, 12.459], [9.312, 0.175, 5.978], [3.757, 10.301, 10.433], [8.155, 5.52, 11.746], [3.134, 5.399, 12.002], [3.102, 7.544, 6.426], [2.497, 7.922, 11.322], [4.781, 8.925, 12.292], [2.501, 9.949, 12.97], [6.273, 9.466, 9.879], [1.569, 0.704, 13.556], [0.963, 10.079, 10.175], [0.271, 1.892, 9.624], [6.608, 5.528, 9.463], [2.271, 7.443, 17.172], [1.259, 4.335, 6.017], [4.125, 8.691, 8.561], [1.486, 5.814, 9.949], [7.865, 5.227, 7.233], [2.407, 1.551, 6.293], [10.24, 8.934, 12.402], [1.668, 3.301, 15.143], [0.943, 5.465, 8.44], [9.067, 4.085, 7.312], [7.72, 9.155, 9.226], [2.01, 7.812, 18.725], [0.387, 9.993, 7.843], [10.116, 9.738, 11.04], [1.485, 8.35, 16.077], [1.448, 0.438, 5.597], [9.955, 3.42, 11.553], [2.299, 1.761, 14.603], [7.754, 7.709, 8.531], [1.269, 1.617, 12.245], [8.077, 10.421, 8.298], [6.756, 5.158, 11.045], [6.72, 4.324, 14.433], [0.643, 8.482, 5.66], [5.111, 9.277, 6.221], [0.287, 9.986, 6.219], [4.492, 8.036, 7.104], [2.027, 2.975, 5.56], [0.948, 0.635, 8.844], [1.867, 4.512, 7.52], [0.471, 3.845, 14.242], [8.481, 9.706, 22.158], [4.68, 1.516, 17.034], [4.6, 9.699, 23.644], [8.515, 2.568, 20.116], [0.461, 0.875, 19.524], [7.643, 1.642, 17.73], [8.164, 9.779, 19.988], [1.716, 4.107, 18.327], [2.177, 1.064, 18.698], [7.766, 8.042, 18.774], [0.646, 0.944, 23.255], [5.252, 8.721, 14.174], [7.366, 0.957, 21.875], [5.874, 10.378, 18.561], [0.403, 10.451, 14.413], [5.898, 0.952, 23.268], [7.778, 7.415, 15.512], [3.238, 6.19, 22.164], [0.562, 5.552, 19.166], [1.791, 9.692, 23.682], [8.803, 6.514, 19.985], [4.6, 6.194, 23.646], [7.074, 4.603, 19.204], [1.793, 6.189, 23.683], [7.24, 8.85, 13.982], [7.046, 6.206, 23.696], [1.796, 2.691, 23.682], [9.017, 3.945, 17.498], [4.65, 4.449, 21.681], [0.649, 7.942, 23.259], [4.647, 0.947, 21.683], [0.648, 4.442, 23.258], [4.118, 1.118, 18.927], [3.322, 3.332, 19.309], [4.604, 2.701, 23.638], [5.026, 4.986, 17.578], [7.196, 1.103, 19.617], [0.261, 7.649, 19.749], [7.824, 5.429, 14.887], [4.135, 7.931, 19.367], [10.156, 0.584, 17.677], [9.245, 4.428, 19.452], [9.893, 0.956, 21.671], [5.6, 2.378, 19.715], [9.898, 7.951, 21.676], [4.651, 7.942, 21.686], [9.851, 9.706, 23.629], [5.897, 4.452, 23.27], [8.484, 6.205, 22.164], [9.842, 8.229, 18.124], [7.369, 7.954, 21.878], [7.046, 2.703, 23.69], [7.043, 9.703, 23.688], [7.648, 9.097, 16.892], [5.068, 4.474, 19.544], [6.001, 7.452, 19.235], [2.12, 0.942, 21.867], [9.852, 6.2, 23.637], [0.39, 3.027, 19.349], [8.482, 2.706, 22.16], [3.236, 9.693, 22.165], [7.84, 6.562, 17.325], [6.537, 0.336, 16.626], [6.271, 3.439, 15.714], [9.895, 4.454, 21.675], [2.124, 7.941, 21.874], [7.368, 4.459, 21.88], [2.12, 4.442, 21.869], [0.656, 9.563, 20.142], [9.854, 2.702, 23.631], [5.899, 7.949, 23.273], [3.236, 2.694, 22.16], [3.891, 7.698, 17.198], [8.391, 0.002, 13.484], [8.274, 0.833, 15.346], [5.206, 10.474, 15.091], [10.198, 9.384, 16.524], [9.358, 2.123, 16.673], [7.12, 4.696, 17.238], [3.669, 6.067, 20.031], [0.755, 8.173, 13.858], [9.658, 8.031, 15.013], [9.541, 0.704, 11.584], [1.06, 3.063, 16.657], [4.197, 5.836, 15.967], [9.675, 4.807, 12.82], [2.219, 5.824, 16.904], [5.263, 4.988, 13.995], [5.788, 7.227, 15.464], [7.55, 3.402, 13.4], [3.674, 9.763, 20.003], [4.417, 2.231, 15.115]]}, "structure_after_r2SCAN": {"cell_angstrom": [10.5, 10.5, 29.0], "elements": "Si O O O O Si O Si O O O O O O O O Si O O O O Si Si O Si Si Si Si O O O O O O O O O Si O O O Si Si O O O Si O Si Si Si Si O O Si O O O O O O O Si Si O O Si Si O Si O O Hf O O O Hf O O Hf O Hf Hf Hf O O O Hf Hf Hf O O O O O O O O O O O Hf O Hf Hf O O O Hf Hf O Hf O Hf O O O O O Hf Hf O O O O O Hf O O O O Hf Hf O Hf O O O O O O O Hf Hf O Sc O O Sc Sc Sc O Sc O O O Sc Sc O O O O O Sc", "tags": "11111001100110100000000001110111011111111100100110011011011010110000000121211111112121121212121212212222112111111121222221222111221221112222122211111111111111111111", "positions_angstrom": [[3.35, 9.379, 11.679], [6.389, 3.67, 11.158], [7.228, 1.135, 12.246], [3.9, 7.113, 13.853], [5.612, 6.29, 11.645], [8.188, 0.898, 6.952], [1.486, 5.811, 5.304], [4.497, 6.02, 12.774], [0.762, 6.391, 12.532], [5.612, 6.841, 7.3], [10.018, 4.666, 8.563], [3.271, 4.171, 15.08], [5.232, 2.486, 13.225], [2.063, 1.444, 7.924], [8.929, 9.08, 10.281], [3.98, 1.221, 5.975], [5.26, 0.381, 6.546], [0.76, 6.857, 7.619], [5.217, 0.581, 8.146], [10.128, 4.132, 6.056], [8.543, 2.496, 7.279], [6.962, 6.324, 8.099], [1.515, 7.2, 6.213], [6.756, 0.891, 6.14], [4.861, 9.972, 9.254], [1.961, 6.4, 11.405], [0.048, 2.105, 11.172], [6.587, 2.583, 12.37], [9.312, 0.175, 5.978], [3.746, 10.342, 10.405], [8.162, 5.665, 11.686], [3.188, 5.473, 11.967], [3.102, 7.544, 6.426], [2.483, 7.993, 11.393], [4.77, 9.069, 12.324], [2.455, 10.082, 12.925], [6.271, 9.458, 9.878], [1.594, 0.913, 13.468], [1.004, 10.107, 10.163], [0.259, 1.92, 9.556], [6.585, 5.527, 9.423], [2.499, 7.767, 16.898], [1.259, 4.335, 6.017], [4.125, 8.691, 8.561], [1.512, 5.848, 9.935], [7.865, 5.227, 7.233], [2.407, 1.551, 6.293], [10.287, 9.038, 12.393], [1.781, 3.487, 15.039], [0.943, 5.465, 8.44], [9.067, 4.085, 7.312], [7.725, 9.157, 9.23], [2.251, 8.173, 18.444], [0.387, 9.993, 7.843], [10.146, 9.794, 11.015], [1.684, 8.637, 15.795], [1.448, 0.438, 5.597], [9.945, 3.515, 11.477], [2.392, 1.939, 14.501], [7.754, 7.709, 8.531], [1.342, 1.791, 12.126], [8.077, 10.421, 8.298], [6.765, 5.278, 11.005], [6.88, 4.49, 14.282], [0.643, 8.482, 5.66], [5.111, 9.277, 6.221], [0.287, 9.986, 6.219], [4.492, 8.036, 7.104], [2.027, 2.975, 5.56], [0.948, 0.635, 8.844], [1.867, 4.512, 7.52], [0.452, 3.87, 14.223], [8.735, 10.075, 21.907], [4.874, 1.814, 16.901], [4.854, 10.068, 23.393], [8.772, 2.924, 19.865], [0.68, 1.213, 19.254], [7.868, 1.959, 17.498], [8.441, 10.119, 19.742], [2.001, 4.425, 18.234], [2.405, 1.408, 18.458], [7.997, 8.366, 18.552], [0.9, 1.313, 23.004], [5.368, 8.873, 14.167], [7.62, 1.326, 21.624], [6.118, 10.691, 18.401], [0.358, 10.794, 14.312], [6.152, 1.321, 23.017], [7.977, 7.6, 15.319], [3.492, 6.559, 21.913], [0.818, 5.895, 18.938], [2.045, 10.061, 23.431], [9.047, 6.871, 19.746], [4.854, 6.562, 23.395], [7.317, 4.955, 19.001], [2.047, 6.558, 23.432], [7.337, 9.035, 13.856], [7.3, 6.574, 23.445], [2.05, 3.06, 23.431], [9.233, 4.236, 17.275], [4.904, 4.818, 21.43], [0.903, 8.312, 23.008], [4.901, 1.316, 21.432], [0.902, 4.811, 23.007], [4.335, 1.442, 18.807], [3.552, 3.578, 19.33], [4.858, 3.07, 23.386], [5.186, 5.189, 17.406], [7.458, 1.451, 19.378], [0.512, 8.011, 19.496], [8.037, 5.59, 14.652], [4.364, 8.261, 19.102], [10.361, 0.912, 17.411], [9.5, 4.78, 19.203], [10.147, 1.325, 21.42], [5.886, 2.729, 19.481], [10.152, 8.32, 21.424], [4.905, 8.311, 21.435], [10.105, 10.075, 23.378], [6.151, 4.821, 23.019], [8.738, 6.574, 21.913], [10.064, 8.561, 17.887], [7.623, 8.323, 21.627], [7.3, 3.072, 23.439], [7.297, 10.072, 23.436], [7.829, 9.353, 16.668], [5.331, 4.774, 19.36], [6.213, 7.749, 18.928], [2.374, 1.311, 21.616], [10.106, 6.569, 23.386], [0.653, 3.381, 19.199], [8.736, 3.075, 21.908], [3.49, 10.062, 21.914], [8.097, 6.816, 17.132], [6.722, 0.623, 16.453], [6.45, 3.653, 15.588], [10.149, 4.823, 21.424], [2.378, 8.31, 21.623], [7.622, 4.828, 21.629], [2.374, 4.81, 21.618], [0.92, 9.919, 19.897], [10.108, 3.071, 23.38], [6.153, 8.318, 23.022], [3.49, 3.063, 21.909], [4.115, 8.032, 16.877], [8.512, 0.165, 13.377], [8.372, 1.088, 15.156], [5.326, 10.647, 15.021], [10.358, 9.699, 16.261], [9.554, 2.437, 16.39], [7.322, 4.958, 17.05], [3.886, 6.41, 19.77], [0.942, 8.219, 13.714], [9.844, 8.209, 14.866], [9.616, 0.783, 11.53], [1.3, 3.36, 16.592], [4.35, 6.02, 15.784], [9.633, 4.876, 12.79], [2.437, 6.136, 16.7], [5.42, 5.115, 13.83], [5.996, 7.294, 15.298], [7.69, 3.498, 13.291], [3.903, 10.09, 19.773], [4.51, 2.436, 15.011]]}, "run_times": ["melt and quench of 2 cells with the learned potential PET-MAD, 64 runs (164 atoms): 3,988 to 5,623 s each on 4 vCPUs (AMD EPYC).", "r²SCAN relaxation, 127 runs (164 atoms): 100 to 1,087 s each on 16 vCPUs (AMD EPYC, Intel Xeon).", "HSE06 single point, 4 runs (164 atoms): 388 to 533 s each on 16 vCPUs (AMD EPYC)."]}